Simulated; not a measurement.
{"film": "amorphous Ga–Zn oxide (Ga:Zn = 1:5)", "defect": "one H in an oxygen vacancy", "series": "Single H atoms in oxygen vacancies in amorphous Ga–Zn oxide (Ga:Zn = 1:5), from site to site", "method": "Plane-wave PAW DFT in our DFT code, at the one k-point (¼, ¼, ¼) and at the film's own fixed lattice. r²SCAN found the structures, with the middle of a smooth cutoff at 330 eV in the searches and then at 540 eV. HSE06, DD-PBE0 and HISS are single points at those structures, at 510 eV. DD-PBE0 has 1/ε∞ = 0.288 of exact exchange, by the film's calculated ε∞, and HISS is a double range-separated hybrid. An even number of electrons was relaxed without spin, and then tested for a lower magnetic state in r²SCAN, but in the hybrids only at saddles with a narrow gap. \"HSE06, relaxed\" is no single point, but has each structure converged again in HSE06. At each charge DFT relaxed starting structures about the site, and for a full shell that stayed there a learned potential proposed more. The lowest form at the site was taken, which needn't be the lowest in the cell. Where hops were searched, it then settled, step by step, into any lower minimum that it reaches with its electrons kept, either over less than 0.2 eV or, if that minimum is no hop away, by a way no higher than its lowest hop. Values are for the settled form unless they say otherwise. Only forms with the H on metal were searched, and a hydroxyl beside trapped electrons may lie lower. Further electrons count as the defect's if a metal within 4.2 Å of the H has a good share of them, so their trap may be a new bond beside it. Some starts at −1 moved metals or an O by 1 to 3 Å to make room for one, and how fast such a form arises is unknown. The learned potential followed up only the first round of those starts, and only where that gave a new or lower form. A formation energy has the Fermi level at the conduction edge, counts O from ½O₂ and H from ½H₂ at rest, and has Kumagai and Oba's correction for a charge's images. A level (q/q′) is the Fermi level at which those charges tie. Levels are counted from the same method's conduction edge in the perfect cell, with its atoms at rest, so a negative one is in the gap and a positive one in the band. That edge is at Γ, from a 2×2×2 mesh. Electrons that spread over more than a quarter of the atoms are the band's, and give no value. Atoms' shares and charges, lengths and harmonic wavenumbers are r²SCAN's. A free energy adds the ideal gas and three modes for each atom that comes or goes, and no other change in the film's vibrations or edges. To see whether the glass itself had relaxed, each full shell's form was undone, with any missing O put back in the best of up to 25 holes. A form one hop away wasn't, and may include such a gain. It's the end of one of the lowest few hops, and others may end lower. In, Ga and Zn count as bonded to O within 2.65, 2.35 and 2.5 Å, and to H within 2.45, 2.2 and 2.25. A bond to O is broken or made if it passes that by 0.15 Å on both sides. Coordinates are in Å from the O, the vacant site, the H or the middle of two H.", "film's_making": "The film is modelled by 7 cubic, periodic and stoichiometric cells of 150 atoms, with no surface and no hydrogen of their own. A learned potential cooled each from a melt, at 30 K/ps from 1,900 to 700 K, at no pressure. Most compositions were cooled more slowly, but those like this one then tend to crystallise. 1 more of this film's cells was dropped for beginning to crystallise. r²SCAN relaxed the cells to zero pressure, though a cube keeps a shear stress of about 1 GPa, and aged them: it put a vacancy (neutral, and +2) or a proton at each O, or a hydride beside each metal atom, relaxed, undid that and relaxed again, and kept any form that was over 0.04 eV lower with no O–O or metal–metal bond. A wider search can still find lower ones. A sputtered or ALD film isn't made so, and its structure may differ.", "known_errors": "At 34 sites r²SCAN's search was repeated with twice the effort and another seed. Of their 60 forms, 49 kept their energy within 0.05 eV. Seven came out lower, by up to 0.4 eV (about 30% of r²SCAN's gap), and four higher, by up to 0.75. Forms in five compositions were relaxed again in cells eight times as large, in r²SCAN at the lower cutoff and with no new search. Some bare vacancies then gave their electrons to the band, and fell by 0.4 to 1.5 eV (30% of r²SCAN's gap or more), so the small cell can hold forms that a film wouldn't. They were all three neutral ones whose filled level lay within 0.3 eV of the conduction edge, three of 13 from there to 0.7, and seven of nine at +1 within 0.6, but none of 13 deeper forms. With electrons kept at the defect, 39 levels moved by 0.05 eV (root mean square; 4% of that gap), and 81 formation energies by 0.06, but 20 others, in which more than five atoms move over 0.5 Å, by 0.18 (15%). At the same structures, 16 r²SCAN levels differed in VASP by 0.04 eV, and 40 formation energies by 0.07 (root mean squares; 3 and 5% of the gap). From each method's conduction edge, 29 levels lay on average 0.57 eV higher in r²SCAN than in the RPA with G₀W₀'s edge, and 0.40 higher in HSE06 (19 and 14% of G₀W₀'s gap). DD-PBE0's and HISS's differed from the RPA's by 2 and 5% of it (root mean squares), though their gaps are 17% wider. Those tests were made before starts that rearrange the film were added at −1. With about twice the starts, that form's energy then stayed within 0.05 eV at 11 of 16 sites, fell at two, by up to 0.7 eV (about half of r²SCAN's gap), and rose at three, by up to 0.5. In cells eight times as large, 20 forms with two electrons trapped beside one H were relaxed again too. Five of the nine whose filled level lay over r²SCAN's conduction edge or within 0.3 eV of it gave them to the band, but none of 11 deeper ones. With their electrons kept, their levels moved by 0.05 eV (root mean square; 3% of r²SCAN's gap). ", "lab_check": "We found no measured thermodynamic level or formation energy of this defect in an amorphous film, so those and their trends with composition are unchecked. In crystalline ZnO, r²SCAN makes H on an O site a shallow donor, as is observed. Five of hydrogen's harmonic wavenumbers in crystalline ZnO and In₂O₃ were 5.3% from measured ones in r²SCAN (root mean square, with the stretches' anharmonicity taken out), which just misses our bar of 5%. This defect's two were 8% low and 5% high. HSE06's gap of amorphous InGaZnO₄ is 21% under measured ones, and DD-PBE0's and HISS's are 8 to 9% over.", "cell": {"atoms": "Ga12 Zn60 O78", "side_Å": 12.46, "film's_density_g/cm³": 5.27}, "site": "cell 4, site 96 (Ga2Zn), an O that was chosen at random, apart from its cell's others", "that_O_in_the_perfect_film": {"its_metals_(and_how_many_O_each_has)": "Ga at 1.86 Å (4 O), Ga at 1.87 Å (4 O), Zn at 2.06 Å (4 O)", "Bader_charge_e": -1.33, "electron's_potential_energy_over_the_mean_at_O_eV": -0.05, "atoms_within_3.5_Å_xyz": "O 0.00 0.00 0.00; Ga -1.81 -0.03 -0.43; Ga 0.89 0.83 -1.43; Zn 0.14 -1.69 1.18; O -1.70 -0.75 -2.11; O 2.31 1.56 -0.46; O -2.65 -0.67 1.07; O -2.34 1.72 -0.63; Zn 2.64 0.53 1.32; O 1.97 -1.27 1.91; O 1.59 -0.44 -2.56; O 0.05 2.09 -2.53; Zn -1.88 -0.17 2.81; O -0.86 -3.26 0.53; Zn -0.20 -1.32 -3.14; O -0.39 -1.52 3.06; Zn -0.65 2.78 1.94; Zn -1.07 3.08 -1.25"}, "cell's_gap_eV": {"r²SCAN": 1.33, "HSE06": 2.53, "DD-PBE0": 3.6, "HISS": 3.41, "HSE06, relaxed": 2.57}, "calculated_static_permittivity_in_the_correction": 11.1, "charges": [{"charge": "+1", "starting_structures": "28", "hydrogen_is": "H on metal", "hydrogen": [{"nearest_O_Å": 2.642, "its_metals": "Ga at 1.74 Å (3 O), Ga at 1.74 Å (3 O)", "Bader_charge_e": -0.49}], "from_the_chosen_site_Å": 0.41, "film's_change": {"furthest_move": "Zn by 0.54 Å", "move_over_0.5_Å": "1 Zn"}, "atoms_within_3.5_Å_xyz": "H 0.00 0.00 0.00; Ga -1.71 -0.27 -0.19; Ga 0.97 0.66 -1.29; O -1.60 -1.06 -1.82; O 2.33 1.25 -0.19; O -2.24 1.46 -0.38; O 1.63 -0.72 -2.27; O -2.44 -0.94 1.33; O 0.09 1.90 -2.32; Zn 0.26 -2.45 1.74; Zn -1.00 2.86 -0.96; Zn 2.75 0.23 1.60; O 1.98 -1.60 2.14; Zn -0.13 -1.67 -2.87; Zn -0.52 2.55 2.28; O 0.08 3.42 0.67", "H's_wavenumbers_cm⁻¹": [1492, 1045, 673], "formation_energy_eV": {"r²SCAN": 3.73, "HSE06": 3.88, "DD-PBE0": 4.36, "HISS": 4.44, "HSE06, relaxed": 3.93}, "of_which_the_images'_correction_in_r²SCAN_eV": 0.16, "a_lower_form_one_hop_away": {"hop": "from H on metal to a hydroxyl", "barrier_in_r²SCAN_eV": 0.94, "formation_energy_eV": {"r²SCAN": 3.46, "HSE06": 3.61, "DD-PBE0": 4.17, "HISS": 4.53, "HSE06, relaxed": 3.66}}, "to_add_for_a_free_energy_eV": {"for its O, against 0.2 bar of O₂": {"100 °C": -0.39}, "for its H, against 0.05 bar of H₂": {"100 °C": 0.31}, "note": "Those two gases can't be in equilibrium together. In H₂, water sets a far lower potential for O, which wasn't calculated."}}, {"charge": "0", "starting_structures": "13, of which 8 gave electrons to the conduction band", "hydrogen_is": "H on metal", "hydrogen": [{"nearest_O_Å": 2.312, "its_metals": "Ga at 1.64 Å (3 O), Ga at 1.73 Å (3 O)", "Bader_charge_e": -0.45}], "trapped_electrons": {"of_the_highest_filled_level": "Zn with 3 O has 23% (and gains 0.35 e), Zn with 3 O has 19% (and gains 0.30 e)", "closest_of_those_metals": "Zn–Zn at 2.54 Å, against 3.12 in the perfect film"}, "from_the_chosen_site_Å": 0.78, "film's_change": {"furthest_move": "O by 1.48 Å", "move_over_0.5_Å": "2 O and 4 Zn", "bonds_broken": "4 Zn–O", "bonds_made": "5 Zn–O"}, "trapped_electrons'_Kohn–Sham_level_eV": {"r²SCAN": -0.19, "HSE06": -0.83, "DD-PBE0": -1.79, "HISS": -1.38, "HSE06, relaxed": -0.87}, "formation_energy_eV": {"r²SCAN": 5.37, "HSE06": 5.4, "DD-PBE0": 5.51, "HISS": 5.92, "HSE06, relaxed": 5.42}}, {"charge": "−1", "starting_structures": "105, of which 44 gave electrons to the conduction band, 3 went to another place or bonding and 3 trapped their charge elsewhere in the film", "hydrogen_is": "H on metal", "hydrogen": [{"nearest_O_Å": 2.614, "its_metals": "Ga at 1.63 Å (3 O), Zn at 1.78 Å (3 O)", "Bader_charge_e": -0.44}], "trapped_electrons": {"of_the_highest_filled_level": "Ga with 3 O has 20% (and gains 0.64 e), Zn with 3 O has 18% (and gains 0.43 e)", "closest_of_those_metals": "Ga–Zn at 2.33 Å, against 3.06 in the perfect film"}, "from_the_chosen_site_Å": 0.55, "film's_change": {"furthest_move": "Ga by 0.97 Å", "move_over_0.5_Å": "1 Ga and 1 O", "bonds_broken": "1 Zn–O"}, "atoms_within_3.5_Å_xyz": "H 0.00 0.00 0.00; Ga -1.51 0.37 -0.49; Zn 0.22 -1.41 1.07; O 1.63 2.02 -0.29; O -2.52 -0.24 0.93; O -1.61 -0.17 -2.23; O 2.06 -0.87 1.67; O -1.90 2.21 -0.49; O -0.79 -2.86 0.30; Zn 2.66 1.03 1.05; O -0.25 -1.09 2.92; O 1.58 -0.04 -2.73; Zn -1.74 0.29 2.65; Ga 1.78 1.72 -2.18; Zn -0.14 -0.75 -3.30; O 0.63 -2.48 -2.34", "H's_wavenumbers_cm⁻¹": [1678, 1036, 605], "trapped_electrons'_Kohn–Sham_level_eV": {"r²SCAN": 0.1, "HSE06": -0.47, "DD-PBE0": -1.38, "HISS": -0.89, "HSE06, relaxed": -0.6}, "formation_energy_eV": {"r²SCAN": 5.01, "HSE06": 4.74, "DD-PBE0": 4.39, "HISS": 4.88, "HSE06, relaxed": 4.71}, "of_which_the_images'_correction_in_r²SCAN_eV": 0.1, "to_add_for_a_free_energy_eV": {"for its O, against 0.2 bar of O₂": {"100 °C": -0.39}, "for its H, against 0.05 bar of H₂": {"100 °C": 0.32}, "note": "Those two gases can't be in equilibrium together. In H₂, water sets a far lower potential for O, which wasn't calculated."}}], "level_(+1/−1)_from_the_conduction_edge_eV": {"r²SCAN": 0.64, "HSE06": 0.43, "DD-PBE0": 0.02, "HISS": 0.22, "HSE06, relaxed": 0.39}, "that_level_with_the_lower_forms_one_hop_away_eV": {"r²SCAN": 0.77, "HSE06": 0.57, "DD-PBE0": 0.11, "HISS": 0.18, "HSE06, relaxed": 0.53}, "stable_charge_at_the_conduction_edge,_before_any_hop": {"r²SCAN": "+1", "HSE06": "+1", "DD-PBE0": "+1", "HISS": "+1", "HSE06, relaxed": "+1"}, "those_methods_agree_on_it": true, "formation_energy_of_this_site's_vacancy_with_no_H,_before_any_settling_elsewhere,_by_charge_eV": {"+2": {"r²SCAN": 4.71, "HSE06": 5.17, "DD-PBE0": 6.16, "HISS": 6.27, "HSE06, relaxed": 5.26}, "0": {"r²SCAN": 4.01, "HSE06": 3.85, "DD-PBE0": 3.93, "HISS": 4.25, "HSE06, relaxed": 3.88}}, "energy_of_filling_it_from_H₂,_for_each_H,_with_electrons_at_the_conduction_edge_eV": {"from charge 0 to +1": {"r²SCAN": -0.28, "HSE06": 0.03, "DD-PBE0": 0.44, "HISS": 0.19, "HSE06, relaxed": 0.05}, "from charge +2 to +1": {"r²SCAN": -0.97, "HSE06": -1.29, "DD-PBE0": -1.79, "HISS": -1.83, "HSE06, relaxed": -1.33}}, "notes": ["At charge 0, in r²SCAN, the highest filled level lies over the conduction edge or within 0.6 eV of it, so in a larger cell the band may take its electrons.", "At charge −1, in r²SCAN, the highest filled level lies over the conduction edge or within 0.3 eV of it, so in a larger cell the band may take its electrons.", "At charge −1, a start in which the vacancy or its H went to another place or bonding lay 0.3 eV lower in the search."], "note_on_the_runs": "A run of rough relaxations has up to four, with the time of all and the steps of the longest.", "run_times": ["rough r²SCAN relaxations of a search, in our DFT code, 62 runs (150 atoms): 54 to 2,610 s each on 4 vCPUs (AMD EPYC, AMD EPYC 9755, Intel Xeon).", "relaxations with a learned potential, and not DFT, 2 runs (150 atoms): 5 to 6 s each on one shared H100.", "r²SCAN relaxation and single point, in our DFT code, 5 runs (150 atoms): 136 to 299 s each on 8 vCPUs (AMD EPYC, AMD EPYC 9755, Intel Xeon).", "single points in HSE06, DD-PBE0, HISS, with the search for lower states, in our DFT code, 4 runs (150 atoms): 45 to 115 s each on one H100.", "HSE06 relaxation and single point, in our DFT code, 4 runs (150 atoms): 20 to 49 s each on one H100.", "r²SCAN force constants by finite differences, in our DFT code, 3 runs (150 atoms): 137 to 242 s each on 8 vCPUs (AMD EPYC, Intel Xeon).", "the molecule O₂ in each method, in our DFT code (2 atoms): 270 s on 8 vCPUs (AMD EPYC).", "the molecule H₂ in each method, in our DFT code (2 atoms): 46 s on one H200.", "rough r²SCAN relaxations of a search, in our DFT code (150 atoms): 7 s on one H200.", "r²SCAN relaxation and single point, in our DFT code (150 atoms): 11 s on one H200.", "single points in HSE06, DD-PBE0, HISS, with the search for lower states, in our DFT code (150 atoms): 37 s on one H200.", "HSE06 relaxation and single point, in our DFT code (150 atoms): 18 s on one H200.", "single points in r²SCAN, HSE06, DD-PBE0, HISS, with the search for lower states, in our DFT code (150 atoms): 104 s on one H200.", "single points in HSE06, with the search for lower states, in our DFT code (150 atoms): 29 s on one H200."]}